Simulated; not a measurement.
{"formula": "SmPO4", "space_group": "P2_1/c", "property": "the electronic and static permittivities, Born charges and optical vibrations at Γ", "method": {"name": "the dielectric response, starting from the crystal as relaxed in LDA", "program": "our DFT code", "run_in": "LDA", "as_run": ["Our DFT code calculated the response to a field and the vibrations at Γ by perturbation theory in LDA, for the relaxed crystal."], "by_quantity": ["birefringence: LDA, of the electrons alone, at long wavelengths; in size", "refractive index: LDA, of the electrons alone, at long wavelengths"], "in_general": "Perturbation theory gives the electronic permittivity and, except in most magnets, the Born charges. Where it can't take the ground state's functional, another stands in. Harmonic vibrations give the ions' part. Against measurements, r²SCAN's electronic permittivity was typically 5% off (HSE06's 2%), at worst 31% high or 66% low, and the top frequency 3%. Across 120 crystals, r²SCAN's static permittivity was typically 4% off below 20, and 21% above. Our DFT code gives the electrons' response and force constants. A repeat uses VASP. Our own scripts take slopes where runs give only forces or Berry phases, impose symmetry and sum rules, find the modes, and apply Gonze and Lee's formulas.", "caveats": ["Our PAW files hold the 4f electrons of Sm in the core, as those of a trivalent ion, so its 4f moments and levels are left out unless a method treats that shell by name."]}, "notes": ["Our DFT code calculated the response to a field and the vibrations at Γ by perturbation theory in LDA, for the relaxed crystal."], "values": {"electronic_permittivity": 3.59, "static_permittivity": 10.9, "refractive_index": 1.894, "birefringence": 0.073, "lowest_optical_vibration_at_Γ_in_cm⁻¹": 87, "highest_vibration_at_Γ_without_the_longitudinal_shift_in_cm⁻¹": 1105, "highest_vibration_at_Γ_with_the_longitudinal_shift_in_cm⁻¹": 1182}, "structure": {"cell": {"a": 6.263, "b": 6.805, "c": 7.934, "beta": 126.15}, "sites": [["Sm", "4e", 0.1812, 0.1558, 0.2807], ["P", "4e", 0.3117, 0.6621, 0.1979], ["O", "4e", 0.1157, 0.6638, 0.6168], ["O", "4e", 0.188, 0.5018, 0.2511], ["O", "4e", 0.3406, 0.6039, 0.0253], ["O", "4e", 0.4046, 0.2121, 0.1202]], "relaxed_in": "LDA", "starting_structure": "a measured one from the Crystallography Open Database"}, "notes_on_the_results": {"notes": ["Electronic permittivity ε∞, with the ions held: 3.49 along b, and from 3.50 to 3.77 in the plane of a and c, with a mean of 3.59. Well below the gap and above the vibrations, the mean gives a refractive index of 1.894, and the birefringence is 0.073.", "Born charges in e, as means over directions: Sm +4.08, P +3.64 (principal values +3.30, +3.42 and +4.19), O1 −1.95 (principal values −2.57, −1.78 and −1.51), O2 −1.94 (principal values −2.83, −1.93 and −1.06), O3 −1.93 (principal values −2.69, −1.86 and −1.24), O4 −1.89 (principal values −2.67, −1.97 and −1.03).", "Static permittivity, with the ions free and the cell held: 9.56 along b, and from 10.1 to 13.1 in the plane of a and c, with a mean of 10.9. Of the 7.34 that the ions add to the mean, 1.10 comes from the vibration at 215 cm⁻¹ (kinetic energy 59% O and 36% Sm), 1.09 from that at 194 cm⁻¹ (64% O, 25% Sm and 10% P) and 0.94 from that at 170 cm⁻¹ (72% O and 19% Sm). The lowest vibration that adds 0.1 or more is at 95 cm⁻¹ (83% Sm and 13% O), and adds 0.12. The polar vibrations' mean frequency, weighted by what each adds and taken over inverse squares, is 191 cm⁻¹.", "Optical vibrations at Γ, without the longitudinal shift, run from 87 to 1105 cm⁻¹, and number 69. The lowest one's kinetic energy is 73% Sm and 23% O, and the highest one's 59% O and 41% P. With the field that a long polar wave brings, the highest frequency in any direction is 1182 cm⁻¹."]}, "run_times": {"this_calculation": ["Our DFT code, LDA DFPT Γ-point phonons, permittivity and Born charges with their ground state (24 atoms, 36 k-points): 3.7 min on 16 vCPUs (AMD EPYC)."]}}